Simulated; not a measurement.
{"formula": "Sr2Pt7AlP3", "space_group": "I-4m2", "property": "relaxed structure and formation energy", "method": {"name": "r²SCAN", "program": "our DFT code", "known_error": "On compounds other than oxides and halides in our tests, it missed measured formation enthalpies by 0.06 eV per atom and volumes by 1.6% on average. Its competing phases and elements may have used any of our builds. Put on one zero, their energies agreed within 0.13 meV per atom in nine of ten, but about one magnetic run in fifty ended in another state."}, "notes": ["A learned potential took the relaxation's first steps, and DFT finished it. No distortion of lower symmetry was looked for, except any that an order of spins or orbitals brings, so the crystal may be unstable against one.", "The values with spin–orbit coupling rest on a further run, with no atom moved. All the others leave it out. In our tests on six compounds, our DFT code and VASP differed by 0.01 eV per atom on average in the coupling's effect on the formation energy.", "The hull is built from a list of measured and predicted phases of these elements, in the same method. Most of those were relaxed by a learned potential and then loosely by DFT, which in a few left the potential's cell as it was.", "In our tests the cohesive energies of 22 transition metals missed by 0.4 eV per atom on average, and a compound carries its elements' errors in proportion.", "The states at the Fermi level are averaged over about 0.1 eV.", "A label such as Pt1 counts that element's sites, in the structure's order.", "The formation energy is relative to fcc Sr (ferromagnetic in r²SCAN, unlike the real metal; the moments lower that metal by about 8 meV per Sr atom), fcc Pt, fcc Al and black P (measured enthalpies usually start from red P or else from white P, which lies higher).", "Our list of phases has no other structure of this formula, so none was compared."], "values": {"formation_energy_eV_per_atom": -0.966, "energy_above_hull_meV_per_atom": 7, "cohesive_energy_eV_per_atom": 5.36, "band_gap_eV": 0.0, "states_at_fermi_level_per_eV_per_atom": 0.33, "unenhanced_sommerfeld_coefficient_mJ_per_K2_per_mol_of_atoms": 0.77, "density_g_per_cm3": 12.22, "volume_Å3_per_atom": 17.36, "magnetic_order": "none", "formation_energy_with_spin_orbit_eV_per_atom": -0.936, "band_gap_with_spin_orbit_eV": 0.0, "states_at_fermi_level_with_spin_orbit_per_eV_per_atom": 0.31, "dimensions_of_bonding": 3, "is_polar": false, "nearest_neighbours_Å": {"Pt–P": 2.36, "Pt–Al": 2.76, "Pt–Pt": 2.76, "Sr–P": 3.08}, "neighbours": {"Sr": "6 P (2 at 3.08 and 4 at 3.14 Å) and 4 Pt at 3.10 Å [SrP₆ trigonal prism]", "Pt1": "8 Pt (4 at 2.76 and 4 at 2.80 Å) and 4 Al at 2.89 Å", "Pt2": "3 P at 2.36 Å [PtP₃ trigonal plane]", "Pt3 and Pt4": "2 P at 2.43 to 2.46 Å (112 to 114° apart), 6 Pt at 2.76 to 2.89 Å and 2 Al at 2.76 to 2.80 Å", "Al": "12 Pt (4 at 2.76, 4 at 2.80 and 4 at 2.89 Å) [cuboctahedron]", "P1": "4 Pt at 2.36 Å and 4 Sr at 3.08 Å", "P2": "5 Pt (1 at 2.36, 2 at 2.43 and 2 at 2.46 Å) and 4 Sr at 3.14 Å"}, "lowest_mixture_of_other_formulas": [{"formula": "SrPt3P", "space_group": "P4/nmm", "share_of_atoms": 0.462, "formation_energy_eV_per_atom": -0.937, "structure_is_from": "our own calculations"}, {"formula": "Pt2Al", "space_group": "Pmma", "share_of_atoms": 0.231, "formation_energy_eV_per_atom": -0.906, "structure_is_from": "the Materials Project"}, {"formula": "SrPt4P6", "space_group": "C2/c", "share_of_atoms": 0.169, "formation_energy_eV_per_atom": -0.93, "structure_is_from": "the Materials Project"}, {"formula": "SrPtP", "space_group": "P2_13", "share_of_atoms": 0.139, "formation_energy_eV_per_atom": -1.261, "structure_is_by_analogy": true}], "energy_above_that_mixture_meV_per_atom": 7}, "structure": {"cell": {"a": 4.082, "c": 27.087}, "sites": [["Sr", "4e", 0, 0, 0.3351], ["Pt", "2a", 0, 0, 0], ["Pt", "4e", 0, 0, 0.2062], ["Pt", "4f", 0, 0.5, 0.0687], ["Pt", "4f", 0, 0.5, 0.5707], ["Al", "2b", 0, 0, 0.5], ["P", "2c", 0, 0.5, 0.25], ["P", "4e", 0, 0, 0.1192]], "relaxed_in": "r²SCAN", "before_relaxation": {"source": "a calculated one, made by putting other elements into a structure from the Materials Project or the Crystallography Open Database and relaxing it with the learned potential PET-OMat", "space_group": "I-4m2", "cell": {"a": 4.113, "c": 27.19}, "sites": [["Sr", "4e", 0, 0, 0.3351], ["Pt", "2a", 0, 0, 0], ["Pt", "4e", 0, 0, 0.207], ["Pt", "4f", 0, 0.5, 0.0698], ["Pt", "4f", 0, 0.5, 0.5703], ["Al", "2b", 0, 0, 0.5], ["P", "2c", 0, 0.5, 0.25], ["P", "4e", 0, 0, 0.1186]]}}, "notes_on_the_results": {"notes": ["Through its 6 P, Sr shares faces with 2 Sr, edges with 2 Sr and 9 Pt, and corners with 8 Sr (Sr–P–Sr 124 to 134°) and 10 Pt. Through its 3 P, Pt2 shares edges with 5 Sr, and corners with 2 Sr and 10 Pt (Pt–P–Pt 105 to 124°). Through their 2 P, Pt3 and Pt4 each share edges with 2 Sr, and corners with 4 Sr and 8 Pt (Pt–P–Pt 72 to 124°). That count leaves out Al.", "No lower state came from starting with parallel or opposed spins."]}, "run_times": {"relaxation_and_ground_state": ["The learned potential PET-MAD, first guess at the structure, which DFT may not use (13 atoms): 14 s on 4 vCPUs (Intel Xeon).", "Our DFT code, r²SCAN single point, 9 runs (13 atoms): from 13 s (144 k-points, light settings) to 33 s (400 k-points) on 4 vCPUs (AMD EPYC), summing to 3.5 min.", "Our DFT code, r²SCAN single point, 2 runs (26 atoms, 72 k-points, spin-polarised, light settings): 17 to 20 s each on 16 vCPUs (AMD EPYC).", "Our DFT code, r²SCAN relaxation (13 atoms, 243 k-points, 6 steps): 12 s on 16 vCPUs (AMD EPYC).", "Our DFT code, r²SCAN single point with band energies (13 atoms, 200 k-points, bands at 106 k-points): 16 s on 16 vCPUs (AMD EPYC).", "Our DFT code, r²SCAN single point with density of states (13 atoms, 147 k-points, 1,176-point k-mesh for the density of states): 13 s on 16 vCPUs (AMD EPYC).", "Our DFT code, r²SCAN+SOC single point with density of states (13 atoms, 147 k-points, 1,176-point k-mesh for the density of states): 41 s on 16 vCPUs (AMD EPYC).", "Together these used 46 vCPU-minutes."]}}